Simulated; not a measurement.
{"property": "adsorption energy", "adsorbate": "SiMe3(NHSiMe3)", "adsorbate_name": "hexamethyldisilazane", "adsorbate_formula": "C6H19NSi2", "surface": "bare α-MoO₃(010)", "series": ["Adsorption of trimethylsilyl compounds, Me3SiX, on bare α-MoO₃(010), changing the group X", "Adsorption of SiMe3(NHSiMe3) on bare oxides, changing the oxide"], "definition": "The energy of the slab with one adsorbate, less those of the relaxed clean slab and the free adsorbate, so that a negative one means binding. It has no zero-point, thermal or spin–orbit term.", "method": "Plane-wave PAW DFT, with a dipole correction and Gaussian smearing of 0.01 eV, extrapolated to none. r²SCAN+rVV10 relaxed the slabs at a cutoff of 570 eV with a shifted 2×2 mesh. rev-vdW-DF2, RPBE-D3 and HSE06-D3 are self-consistent single points on those structures, at 510 eV. D3 is the dftd3 library's, with zero damping for RPBE and Becke–Johnson damping for HSE06. The free adsorbate is in a box, at Γ, relaxed from a conformer that the learned potential OrbMol chose. The DFT code's cutoffs are the middle of a smooth edge, and its single points have its search for lower electronic states. The slab's runs have no spin, and that with the adsorbate was tested for a magnetic state. This state may have a partly filled band, so it and the clean slab also had single points with a shifted 4×4 mesh. Those move its energy in r²SCAN+rVV10 only by 0.01 eV (3% of the first value), and the first mesh's values are kept.", "slab": "The slab was cut from the bulk crystal, with one double layer of octahedra, of which the lower Mo and two in three of their O are held. Its cell has 54 O and 18 Mo, and one adsorbate on one side, which is 0.77 per nm².", "search": "The learned potential PET-MAD with D3 and another learned potential proposed poses from 240 starts and 48 further moves. DFT took a few steps in 10 trials, and went on to relax 4. The search was for the whole molecule, and didn't look for its reactions, whose products may lie much lower. Starts were put in contact, so a barrier may lie between the gas and a structure here.", "known_errors": "Against 25 measured energies of small molecules on bare MgO, TiO₂ and ZnO, r²SCAN+rVV10 passed our check. It missed them by 0.12 eV on average (20% of their mean), always binding too strongly, and changes between like cases by 0.08 eV (23%). The other methods' errors in the energies were 9% in rev-vdW-DF2, 17% in RPBE-D3, 24% in HSE06-D3 and 19% in ωB97M-V. None of those adsorbates had Si, so this case counts as unchecked. In 76 adsorptions of molecules on silicon and, less often, its oxide and nitride, mostly weak ones, the mean differences from our values corrected to CCSD(T) were 8% (0.05 eV) for r²SCAN+rVV10, 10% for rev-vdW-DF2, 12% for ωB97M-V, 15% for RPBE-D3 and 17% for HSE06-D3. In 70 random cases, two searches that were at least as thorough as this one differed by over 0.05 eV in five (by up to 1.2 eV, or about 50%), and in a sixth only one of them found a minimum with the molecule whole. So a lower structure is missed in a few per cent or more. In 25 cases, 1.3 to 2 times the area moved the energy by 0.02 eV on average (1%), and 0.19 at most. In 27 cases on nine crystalline faces, a slab half as thick again moved it by 0.01 eV on average (1%) and 0.08 at most, but on rutile TiO₂(110) the thickness moved it by up to 0.3 eV (12%).", "notes": ["The face's indices are those of the setting Pbnm. The slab is one sheet, which is too thin for a step that removes Mo."], "doubts": ["Some of these results are doubtful; see the notes after them."], "adsorption_energy_eV": {"r²SCAN+rVV10": -0.54, "rev-vdW-DF2": -0.49, "RPBE-D3": -0.55, "HSE06-D3": -0.56}, "agreement": "The 4 functionals agree on the sign. They span 0.07 eV, or 13% of r²SCAN+rVV10's value.", "log10_of_the_desorption_rate_per_s": {"about": "Only an estimate, which takes the binding energy for the barrier. Its prefactor of 1e16 per second is assumed, and could be off by two or three powers of ten. Each 0.1 eV of error in the energy is about another, and r²SCAN+rVV10 mostly binds too strongly, so the true rate is probably higher, and may lie outside the range. A reaction may come first.", "150 °C": {"r²SCAN+rVV10": 10, "range_over_the_functionals": [9, 10]}, "300 °C": {"r²SCAN+rVV10": 11, "range_over_the_functionals": [11, 12]}}, "in_r²SCAN+rVV10": {"geometry": {"about": "A bond here is a distance within 0.4 Å of the sum of two covalent radii, or 0.3 Å with H.", "binding": "No atom of it is within bonding distance of the surface, and it has no ordinary hydrogen bond.", "pair_that_comes_nearest_to_a_bond_ang": {"adsorbate H to surface O": 2.54}, "height_of_its_lowest_C_over_the_outermost_O_ang": 1.92, "largest_move_in_the_slab_but_for_H_ang": {"O": 0.05}, "shortest_distance_to_its_periodic_images_ang": 4.83}, "parts_of_the_energy_eV": {"straining_the_slab": 0.01, "straining_the_adsorbate": 0.01, "between_its_periodic_images_without_the_slab": -0.01, "joining_the_two_in_those_shapes": -0.55}, "rVV10's_term_within_the_whole_eV": -0.43, "bader_charges_e": {"net_on_the_adsorbate's_atoms": 0.18}, "dipole_of_the_free_adsorbate_debye": 0.47, "shift_of_the_vacuum_level_on_adsorption_eV": -0.48, "structure": {"about": "In Å, from the slab's nearest atom, with z along the outward normal.", "cell_ang": [[11.036, 0.0, 0.0], [0.0, 11.71, 0.0], [0.0, 0.0, 30.0]], "adsorbate": ["Si -0.58 -5.26 3.05", "C -0.91 -5.80 4.82", "H -1.93 -5.53 5.12", "H -0.80 -6.88 4.91", "H -0.22 -5.33 5.51", "C -1.82 -6.07 1.92", "H -2.84 -5.77 2.16", "H -1.77 -7.16 2.00", "H -1.63 -5.80 0.88", "C 1.17 -5.75 2.61", "H 1.90 -5.30 3.28", "H 1.42 -5.47 1.59", "H 1.28 -6.84 2.70", "C -0.77 -0.66 3.28", "Si 0.27 -2.21 3.30", "C 0.99 -2.51 5.00", "C 1.69 -2.06 2.09", "N -0.78 -3.54 2.90", "H -1.28 -0.53 2.32", "H -0.15 0.23 3.43", "H -1.53 -0.68 4.07", "H 0.20 -2.59 5.76", "H 1.58 -3.43 5.04", "H 1.65 -1.69 5.29", "H 2.34 -1.22 2.37", "H 1.33 -1.88 1.08", "H 2.30 -2.97 2.08", "H -1.62 -3.27 2.39"], "nearest_atoms_of_the_slab": ["O 0.00 0.00 0.00", "O 0.06 -3.96 -0.01", "O 3.72 -3.96 0.00", "O 0.07 -7.88 0.00", "O -3.67 -7.88 0.00", "O -3.64 -3.91 0.01", "O 3.73 -0.03 0.01", "O 0.04 -2.04 -1.86", "O 0.04 -5.96 -1.87", "O -3.63 -0.05 0.00", "O -3.64 -5.95 -1.84", "O -1.80 -4.07 -2.19", "Mo 0.04 -7.69 -1.66", "Mo 0.04 -3.78 -1.67", "Mo 0.03 0.13 -1.66", "O 3.71 -7.84 0.00", "O 1.88 -0.17 -2.18", "Mo -3.65 -7.69 -1.65", "O -1.80 -7.98 -2.18", "O 3.71 -2.05 -1.86", "Mo -3.64 -3.78 -1.65"]}}, "orbital_levels_from_the_vacuum_eV": {"about": "A thin slab's edges differ from a thick crystal's, and may be those of either face. An empty level within 1.2 eV of the vacuum is left out.", "r²SCAN+rVV10": {"clean_slab_over_the_whole_zone": {"highest_filled": -8.9, "lowest_empty": -6.58}, "free_adsorbate": {"highest_filled": -5.75}, "clean_slab_on_the_mesh": {"highest_filled": -9.01, "lowest_empty": -6.4}, "with_the_adsorbate_on_the_mesh": {"highest_filled": -5.98, "lowest_empty": -5.93, "shares_of_those_on_the_adsorbate": [0.92, 0.06]}}, "HSE06": {"clean_slab_over_the_whole_zone": {"highest_filled": -9.62, "lowest_empty": -6.35}, "free_adsorbate": {"highest_filled": -6.41}, "clean_slab_on_the_mesh": {"highest_filled": -9.74, "lowest_empty": -6.15}, "with_the_adsorbate_on_the_mesh": {"highest_filled": -6.43, "lowest_empty": -6.13, "shares_of_those_on_the_adsorbate": [0.98, 0.0]}}}, "notes_on_the_results": {"doubts": ["With the adsorbate the slab has little or no gap in r²SCAN+rVV10, so the energy may depend more than usual on the cell, the mesh and the functional."]}, "runs_below": "They are those on the slab with its adsorbate, and any that ran out of memory. The references' had like inputs, and are left out with their warnings. The first steps were stopped after six on purpose, which the DFT code can call a failure.", "run_times": ["run in the DFT code that needed more memory, 4 runs: 43 to 2,767 s each on 8 vCPUs (AMD EPYC, Intel Xeon).", "relaxations with a learned potential, and not DFT (100 atoms): 21 s on one shared H100.", "search for poses with the learned potential PET-MAD-S 1.6.0 and D3 (100 atoms): 1,410 s on 16 vCPUs (AMD EPYC).", "r²SCAN+rVV10 first steps from several poses in the DFT code, 3 runs (100 atoms): 748 to 1,399 s each on 8 vCPUs (Intel Xeon).", "r²SCAN+rVV10 relaxation, 4 runs (100 atoms): 184 to 549 s each on 8 vCPUs (Intel Xeon).", "r²SCAN+rVV10 single point, 3 runs (100 atoms): 323 to 2,691 s each on 16 vCPUs (AMD EPYC, Intel Xeon).", "rev-vdW-DF2 and RPBE single points (100 atoms): 227 s on 8 vCPUs (Intel Xeon).", "HSE06 single point (100 atoms): 637 s on 16 vCPUs (AMD EPYC)."]}